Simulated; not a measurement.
{"formula": "Na3Y3HfS8", "space_group": "R-3m", "property": "refractive index and optical absorption", "method": {"name": "r²SCAN by independent particles, moved to HSE06's gap, without excitons, local fields, phonons or spin–orbit coupling", "program": "dft", "known_error": "In our tests on 54 crystals with direct gaps over 1.2 eV, it missed the refractive index measured below the gap by 3% on average, while Abbe numbers were about a quarter too high, and absorption near the edge was often only half the measured."}, "notes": ["The onsets share the error of HSE06's gap. In our tests on 150 semiconductors to which it gave 1 to 4 eV, HSE06 missed the measured gap by 0.3 eV on average, and was up to about 1 eV too narrow in ionic ones.", "The remaining notes are on the crystal's structure and ground state.", "The gap in r²SCAN is typically 20 to 30% too narrow, by our tests."], "caution": "Some of these results are doubtful; see the notes after them.", "values": {"refractive_index_at_long_wavelengths": 2.25, "electronic_permittivity": 5.07, "refractive_index_at_589_nm": 2.37, "refractive_index_at_589_nm_by_polarisation": {"across c": 2.44, "along c": 2.24}, "birefringence_at_long_wavelengths": 0.155, "birefringence_at_589_nm": 0.197, "abbe_number": 13, "onset_of_direct_absorption_at_1_per_μm_eV": 3.3, "onset_above_band_gap_eV": 0.39, "onset_of_direct_absorption_at_10_per_μm_eV": 3.85, "direct_absorption_at_589_nm_per_μm": 0, "efficiency_of_an_ideal_solar_cell_0.5_μm_thick_by_direct_absorption_percent": 2.4}, "structure": {"cell": {"a": 7.833, "c": 19.996}, "sites": [["Na", "9d", 0.5, 0, 0.5], ["Y", "9e", 0.5, 0, 0], ["Hf", "3a", 0, 0, 0], ["S", "6c", 0, 0, 0.2572], ["S", "18h", 0.157, 0.843, 0.0725]], "relaxed_in": "r²SCAN", "starting_structure": "a calculated one from the Alexandria database"}, "ground_state": {"method": "r²SCAN", "program": "dft", "energy_above_hull_meV_per_atom": 0, "magnetic_order": "none"}, "notes_on_the_results": {"notes": ["Every transition is moved up by 0.56 eV, which makes the least direct gap 2.91 eV, as in HSE06. That is also its band gap.", "The transition across r²SCAN's least direct gap, at Γ, is weak: its Kane energy 2|p|²/m is 0.07 eV, as a mean over polarisations (0.10 across c and 0.00 along c). That is summed over the 2 transitions within about 0.03 eV of the lowest. The first transition at that point whose mean Kane energy is 1 eV or more lies 0.91 eV higher.", "Direct absorption that is under 1 per μm, but can still matter in a thick piece, begins at the least direct gap of 2.91 eV.", "Some polarisation reaches 1 per μm at 3.22 eV, and at 3.58 eV all of them do, a spread of 0.36 eV. By axis, it is first reached at 3.22 eV across c and 3.58 eV along c.", "Up to 10 eV, the mean ε₂, smoothed by 0.1 eV, has peaks of 8.4 at 4.3 eV and 8.1 at 7.1 eV.", "Sunlight (AM1.5G) offers 2.4 mA/cm² above the band gap of 2.91 eV, of which a film 500 nm thick on a mirror, with no reflection at its front, absorbs 1.0. With only the radiative loss of a perfect absorber with that gap, a film's efficiency would be 2.4%.", "Spin–orbit coupling, which is left out, narrows the least direct gap by 0.06 eV, and may move the onsets by as much."]}, "run_times": {"this_property": ["HSE06 single point with band energies (15 atoms, 3×3×3 k-mesh, bands at 3 k-points): 35 s on 16 vCPUs (Intel Xeon).", "r²SCAN single point with independent-particle optics (15 atoms, 4×4×4 k-mesh, 153 bands, k·p interpolation between the k-points): 33 s on 4 vCPUs (AMD EPYC).", "r²SCAN single point with independent-particle optics (15 atoms, 4×4×4 k-mesh, 1 k-point for the optics, 46 empty bands): 12 s on 4 vCPUs (AMD EPYC).", "Together these used 12 vCPU-minutes."]}}